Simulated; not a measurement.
{"formula": "BaSr2Pd", "space_group": "Pnna", "property": "relaxed structure and formation energy", "method": {"name": "r²SCAN", "program": "dft", "known_error": "On alloys and other crystals with few anions or none in our tests, it missed measured formation enthalpies by 0.05 eV per atom and volumes by 1.5% on average. Its competing phases and elements may have used any of our builds. Put on one zero, their energies agreed within 0.13 meV per atom in nine of ten, but about one magnetic run in fifty ended in another state."}, "notes": ["A learned potential took the relaxation's first steps, and DFT finished it. No distortion of lower symmetry was looked for, except any that an order of spins or orbitals brings, so the crystal may be unstable against one.", "The hull is built from a list of measured and predicted phases of these elements, in the same method. Most of those were relaxed by a learned potential and then loosely by DFT, which in a few left the potential's cell as it was.", "In our tests the cohesive energies of 22 transition metals missed by 0.4 eV per atom on average, and a compound carries its elements' errors in proportion.", "The states at the Fermi level are averaged over about 0.1 eV.", "The formation energy is relative to bcc Ba, fcc Sr (ferromagnetic in r²SCAN, unlike the real metal; the moments lower that metal by about 8 meV per Sr atom) and fcc Pd (ferromagnetic in r²SCAN, unlike the real metal; the moments lower that metal by about 10 meV per Pd atom)."], "values": {"formation_energy_eV_per_atom": -0.348, "energy_above_hull_meV_per_atom": 15, "cohesive_energy_eV_per_atom": 2.78, "band_gap_eV": 0.0, "states_at_fermi_level_per_eV_per_atom": 0.44, "unenhanced_sommerfeld_coefficient_mJ_per_K2_per_mol_of_atoms": 1.04, "density_g_per_cm3": 3.74, "volume_Å3_per_atom": 46.54, "magnetic_order": "none", "dimensions_of_bonding": 3, "is_polar": false, "nearest_neighbours_Å": {"Sr–Pd": 3.05, "Ba–Pd": 3.12}, "neighbours": {"Ba": "2 Pd at 3.12 Å (131° apart)", "Sr": "2 Pd at 3.05 Å (94° apart)", "Pd": "4 Sr at 3.05 Å and 2 Ba at 3.12 Å"}, "lowest_mixture_of_other_formulas": [{"formula": "Ba2SrPd", "space_group": "Immm", "share_of_atoms": 0.5, "formation_energy_eV_per_atom": -0.367, "structure_is_from": "Alexandria"}, {"formula": "Sr7Pd3", "space_group": "Pnma", "share_of_atoms": 0.25, "formation_energy_eV_per_atom": -0.425, "structure_is_by_analogy": true}, {"formula": "Sr4Pd", "space_group": "I4/mmm", "share_of_atoms": 0.25, "formation_energy_eV_per_atom": -0.294, "structure_is_from": "OQMD"}], "energy_above_that_mixture_meV_per_atom": 15}, "structure": {"cell": {"a": 7.67, "b": 7.306, "c": 13.289}, "sites": [["Ba", "4d", 0.0823, 0.25, 0.25], ["Sr", "8e", 0.0774, 0.2352, 0.5757], ["Pd", "4c", 0.25, 0, 0.4141]], "relaxed_in": "r²SCAN", "before_relaxation": {"source": "a calculated one from the Alexandria database", "space_group": "Pnna", "cell": {"a": 7.653, "b": 7.273, "c": 13.327}, "sites": [["Ba", "4d", 0.0763, 0.25, 0.25], ["Sr", "8e", 0.0772, 0.2384, 0.5765], ["Pd", "4c", 0.25, 0, 0.416]]}}, "notes_on_the_results": {"notes": ["Another structure of this formula, one from Alexandria in space group Cmcm, lies 13 meV per atom above the crystal.", "The relaxation ended with a net 0.41 μB in its cell of 16 atoms, which counts as only a trace, so the final run had no spin."]}, "run_times": {"relaxation_and_ground_state": ["The learned potential PET-MAD, first guess at the structure, which DFT may not use (16 atoms): 12 s on 4 vCPUs (AMD EPYC).", "r²SCAN single point, 2 runs (16 atoms): 25 s (48 k-points, light settings) and 73 s (18 k-points, spin-polarised) on 4 vCPUs (Intel Xeon).", "r²SCAN single point (16 atoms, 48 k-points, spin-polarised, light settings): 30 s on 16 vCPUs (Intel Xeon).", "r²SCAN relaxation, 2 runs (16 atoms): 36 s (120 k-points, 3 steps) and 1.9 min (75 k-points, spin-polarised, 5 steps) on 16 vCPUs (Intel Xeon).", "r²SCAN single point with band energies (16 atoms, 64 k-points, bands at 84 k-points): 58 s on 16 vCPUs (Intel Xeon).", "Together these used 71 vCPU-minutes."]}}